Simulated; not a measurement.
{"material": "amorphous Zr₈₀B₂₀", "nominal_atomic_percent": {"B": 20.0, "Zr": 80.0}, "how_its_cells_were_made": "The learned potential PET-MAD-S 1.6 cooled 6 melts of about 100 atoms (starting temperature 3700 to 4300 K) at 100 to 320 K/ps, with its pressure corrected to DFT's, to 45% of their starting temperature, and then to 300 K in a few ps. VASP, in r²SCAN at one k-point, without spin, then relaxed each glass's atoms and volume at 0 K. So fast a quench leaves more disorder than a real glass has, and the composition may really crystallise or unmix.", "cells": 6, "density": {"method": "The volume that VASP's r²SCAN gave after the learned potential's quench.", "known_error": "Against 31 measured amorphous metals it was 3% high on average, and its root-mean-square error in a change was 9%.", "g_per_cm3": 6.3}, "resistivity": {"method": "Calculated by the Kubo–Greenwood formula, in r²SCAN without spin, by our plane-wave PAW DFT code, at 500 eV on a shifted 3×3×3 mesh. The formula's delta function is broadened to a half-width of 0.1 eV at 1/e of its height. The cells' conductivities are averaged over the axes and then over the cells. The structure is VASP's relaxed one, with no thermal motion, so the temperature enters only by the Fermi function. Spin–orbit coupling, localisation beyond the cell, and a real sample's impurities, voids and surfaces are left out.", "known_error": "It narrowly missed our bar on 93 measured amorphous metals with under 40% of Mn, Fe and Co. It was about 10% low on average, and the root-mean-square error of the logarithm was 26% (32% among films), against 53% for one constant. By a split made afterwards, the 71 that are based on transition metals give 21% against 28%, with 83% of clearly different pairs in the right order, where our bar is 85%. All ten that measure over 300 µΩ cm came out at 0.4 to 0.7 of that. Only one of the 93 held nitrogen, and none was a boride or phosphide of an early transition metal.", "numerical_tests": "In tests on other cells, a 4×4×4 mesh moved seven resistivities by −2 to +7%. In PBEsol, 200 atoms moved three glasses' by about 1%, and raised a better conductor's by 19%. Our own sum on VASP's matrix elements agreed within 3% in three cells, in r²SCAN and PBEsol.", "cautions": ["Some of these results are doubtful; see the notes after them."], "at_300_k_microohm_cm": 169.0, "its_standard_error_over_the_cells": 2.0, "by_cell_microohm_cm": {"1": 165.0, "2": 168.0, "3": 178.0, "4": 165.0, "5": 169.0, "6": 171.0}, "at_other_broadenings_microohm_cm": {"0.05 eV": 174.0, "0.2 eV": 165.0, "0.4 eV": 159.0}, "notes_on_the_results": {"cautions": ["In cells 2 and 3, the program found no broadening at which the conductivity is level at 300 K.", "Among the checked alloys that were calculated at 100 to 200 µΩ cm, one constant did as well as this method (22%), so a small difference from another such alloy may not be real."]}}, "thermal_conductivity": {"method": "The electrons' part is from the same Kubo–Greenwood sums, in r²SCAN without spin, by our plane-wave PAW DFT code. The vibrations' part is by the harmonic theory of Allen and Feldman, in r²SCAN without spin, by our plane-wave PAW DFT code. That relaxed the atoms of cells 1 and 2 again, and found the force constants by perturbation theory, at 500 eV and Γ with the levels smeared by 0.2 eV. They were interpolated to 4×4×4 wavevectors, and the theory's delta function was given a standard deviation of 0.51 to 0.52 meV. The structure is frozen at every temperature. Anharmonicity and the long free paths of sound waves are left out.", "known_error": "It failed our check on 17 totals from laboratories, with a root-mean-square error of the logarithm of 44%, against 42% for a guess from one resistivity for all. Without one paper's three Fe–Sn films, whose values are indirect, those are 27 and 39%. By a split made afterwards, the seven non-magnetic ones, all bulk glasses of Zr or Pd, give 9 and 15%, but are too few to judge by. The electrons' part has the resistivity's error. In five non-magnetic glasses the vibrations' part was 0.4 to 0.8 of what the measured total leaves after the Wiedemann–Franz law. Only room temperature was compared.", "cautions": ["Some of these results are doubtful; see the notes after them."], "total_at_300_k_w_per_m_k": 4.92, "electrons_part_at_300_k_w_per_m_k": 4.34, "their_lorenz_number_v2_per_k2": 2.45e-08, "vibrations_part_at_300_k_w_per_m_k": 0.58, "total_by_temperature_w_per_m_k": {"100 K": 1.91, "150 K": 2.69, "200 K": 3.44, "250 K": 4.18, "300 K": 4.92, "400 K": 6.42, "500 K": 7.94, "600 K": 9.47}, "notes_on_the_results": {"cautions": ["In cell 2, some interpolated modes away from Γ are imaginary, and are left out."]}}, "thermopower": {"method": "The same Kubo–Greenwood sums, in r²SCAN without spin, by our plane-wave PAW DFT code.", "known_error": "It isn't converged in the mesh or the broadening, and halving or doubling that flipped its sign in about a third of 270 alloys. In three papers' nine glasses, eight of them based on Ca or Ga, its sign was right, and its root-mean-square error was 4 µV/K, against 6 for guessing zero. It didn't follow their changes with composition.", "at_300_k_microvolt_per_k": 0.4, "its_standard_error_over_the_cells": 2.0, "at_other_broadenings_microvolt_per_k": {"0.05 eV": 2.3, "0.2 eV": 0.4}}, "density_of_states": {"method": "Our sums over the same levels, in r²SCAN without spin, by our plane-wave PAW DFT code, each broadened by exp(−x²/s²) with s = 0.15 eV, and counting both spins.", "known_error": "It wasn't checked against measurements. A measured Sommerfeld coefficient is larger than the bare one, by the electrons' coupling to vibrations and spins.", "at_the_fermi_level_per_ev_and_atom": 0.9, "bare_sommerfeld_coefficient_mj_per_k2_and_mole_of_atoms": 2.1, "by_depth_below_the_fermi_level_per_ev_and_atom": {"0.5 eV": 1.1, "1 eV": 1.14, "1.5 eV": 1.07, "2 eV": 0.92, "2.5 eV": 0.7, "3 eV": 0.56, "3.5 eV": 0.44, "4 eV": 0.29, "4.5 eV": 0.15, "5 eV": 0.03, "5.5 eV": 0.17, "6 eV": 0.03, "6.5 eV": 0.04, "7 eV": 0.23, "7.5 eV": 0.08, "8 eV": 0.0}}, "thermodynamics": {"method": "Our harmonic sums over the modes of cells 1 and 2, in r²SCAN without spin, by our plane-wave PAW DFT code, at constant volume and with no part for electrons or spins.", "known_error": "They weren't checked against measurements. They leave out anharmonicity, expansion, the glass transition and the configurational entropy.", "heat_capacity_j_per_g_k": {"100 K": 0.199, "150 K": 0.247, "200 K": 0.273, "250 K": 0.289, "300 K": 0.3, "400 K": 0.312, "500 K": 0.319, "600 K": 0.323}, "vibrational_entropy_at_300_k_j_per_k_and_mole_of_atoms": 33.1, "zero_point_energy_mev_per_atom": 37.3}, "notes_on_the_results": {"remarks": ["1 of the 6 melts showed Bragg peaks at first, and ended amorphous only when cooled again, faster."]}, "run_times": ["r²SCAN ground state and Kubo–Greenwood sums in our DFT code, 6 runs (100 atoms): 249 to 283 s each on 16 vCPUs (AMD EPYC).", "r²SCAN relaxation, perturbation theory and Allen–Feldman sums in our DFT code, 2 runs (100 atoms): 2,520 to 2,867 s each on 16 vCPUs (AMD EPYC)."]}